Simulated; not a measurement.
{"step": "SiF2I2* → SiFI2* + F*", "face": "Ti₅Si₃(0001)", "about": "Part of a network of reactions for the thermal atomic layer deposition of Ti5Si3 on itself. The slab was cut from the crystal at rev-vdW-DF2's lattice (a = 7.444, c = 5.105 Å), and is 7.7 Å thick, with its lowest 53% of atoms held and Si and Ti outermost. In rev-vdW-DF2 it had the lowest surface energy of 13 endings of 3 low-index faces that aren't polar, each in its smallest cell, at chemical potentials midway between those of the film's equilibria with its two neighbouring solids. It's a magnet in rev-vdW-DF2, with up to 0.3 μB on an atom, and the learned potentials that proposed its structures take no spin. In rev-vdW-DF2's tests of this slab with Cl, CO and an adatom, a finer k-mesh than the energies' moved an energy of adsorption by up to 0.005 eV (0.2%), and more held layers by 0.08 eV (3.8%), where the percentages are of those energies' mean size. The moments lie in the slab's held underside, and the calculated crystal has none. They vary by a few μB a cell with the method and the k-mesh, at little cost in energy. r²SCAN+rVV10 would make the clean slab a stronger magnet, and 10 meV an atom lower than without spin, but that state isn't used.", "method": "Plane-wave PAW DFT in our DFT code. rev-vdW-DF2 made the structures and vibrations, from starts that learned potentials proposed, and r²SCAN+rVV10, optB88-vdW and RPBE are single points on those structures. optB88-vdW is close kin to rev-vdW-DF2, so their agreement shows little, and RPBE has no dispersion, so it binds large fragments too weakly. A star marks what is adsorbed. Each fragment is alone in its cell on a clean face, where a film that grows is crowded and rough. Energies are electronic, with no zero-point energy unless they say so. The slab is Ti54Si36, with its lowest 48 atoms held, in a cell of 1.44 nm² by 25 Å, with a dipole correction. Its k-mesh is 2×2 shifted for structures and 3×3 shifted for energies, which are extrapolated from a Gaussian smearing of 0.2 eV. Each energy had a search for lower electronic states. rev-vdW-DF2's also tested for a magnet, and the other methods have spin only where it found one. Wavenumbers are with the slab held still, so by the reduced mass the stretch of a bond to one of its atoms is too low, by up to about half where that atom is much the lighter. Reactants and products are each at their lowest found, and apart, from runs that aren't among those timed here. For a metal complex that any cycle doses, a whole silane, H2, O2, O3 and N2O, that is only among the forms in which it lands from the gas. Free molecules and solids were relaxed in rev-vdW-DF2 too, in cells and meshes of their own, and each method has one cutoff for them and the slab. Atoms count as bonded within 1.22 times the sum of their covalent radii plus 0.1 Å, and hollows of different stacking aren't told apart.", "search": "The learned potential PET-MAD began 18 scans and 40 guesses with the bonds half made, and refined the lowest, which it also tried at 24 other places. Another learned potential climbed from 32 copies of the lowest tops. DFT tried 3 of the lowest paths, and a lower one may exist. Moves between sites and conformers are taken to be faster than the step. One calculator jumped between all these structures, which is the likely cause of any warning on its trajectory's energy.", "known_errors": ["Against 15 barriers of small molecules on Ru, Rh, Ir and NiAl, derived from measurements (three are those of functionals that match molecular beams, one of them RPBE), the mean absolute error was 0.41 eV (46% of the mean size) in rev-vdW-DF2, 0.50 (55%) in r²SCAN+rVV10, 0.35 (39%) in optB88-vdW and 0.16 (18%) in RPBE. On average rev-vdW-DF2 put the 7 from the gas 0.56 eV (77%) too low, the 5 splittings on the surface 0.29 eV (31%) too low and the 3 recombinations 0.28 eV (22%) too high. In rev-vdW-DF2, 29 differences between them of over 0.2 eV (0.87 on average) were 58% off, and 86% had the right sign. So rev-vdW-DF2 missed our pass mark (0.2 eV and 25%, with differences under 50% off and 85% right in sign). RPBE met it. Trends between faces are barely tested. No measured case had a halogen, a precursor or a large ligand, or was on Mo or a silicide.", "A random 162 steps were searched again on PET-MAD alone, about three times as hard and from another seed. In rev-vdW-DF2 its top was over 0.1 eV lower (about 14% of a typical barrier) in 24, and that much higher in 11. Only 10 of the lower ones were converged saddles that lead to the products, and those were at most 0.5 eV lower.", "As a test of the program alone, VASP made r²SCAN+rVV10 single points on the same structures for 1099 steps of smaller fragments without spin. Its barriers differed from our DFT code's by a mean 0.004 eV (0.6% of their mean size), and by at most 0.03."], "outcome": "The top is a saddle that was converged on DFT's forces, with a negative curvature along its mode. DFT relaxations from its two sides gave the structures before and after it. Those could stop at 0.05 eV/Å, so either may be a shelf and no true minimum.", "top_above_the_reactants_eV": {"rev-vdW-DF2": 0.25, "r²SCAN+rVV10": 0.27, "optB88-vdW": 0.26, "RPBE": 0.14, "range": "0.13 eV, 57% of their mean size (0.02 eV without RPBE)"}, "top_above_the_free_molecule_eV": {"rev-vdW-DF2": -2.44, "r²SCAN+rVV10": -2.45, "optB88-vdW": -2.44, "RPBE": -1.11, "range": "1.34 eV, 64% of their mean size (0.01 eV without RPBE)", "signs": "agree"}, "reaction_energy_eV": {"rev-vdW-DF2": -1.56, "r²SCAN+rVV10": -1.67, "optB88-vdW": -1.51, "RPBE": -1.43, "range": "0.24 eV, 16% of their mean size (0.16 eV without RPBE)", "signs": "agree"}, "rates": {"about": "By transition-state theory, at kT/h over the highest in free energy of the top and the two sides, with no tunnelling, diffusion or count of equivalent paths. Where two fragments meet, a constant is per site, and is to be multiplied by both coverages. The adsorbate's atoms vibrate harmonically on a rigid slab, with imaginary modes and those under 50 cm⁻¹ raised to that, which understates the entropy of what is loosely bound.", "°C": [200, 300, 400], "forward": {"rev-vdW-DF2_zero_point_change_to_the_top_eV": -0.01, "rev-vdW-DF2_prefactor_over_the_top_at_300_°C_per_s": "5.4e+12", "log10_rate_constant_per_s": {"rev-vdW-DF2": [10.1, 10.6, 10.9], "r²SCAN+rVV10": [10.0, 10.5, 10.8], "optB88-vdW": [10.1, 10.6, 10.9], "RPBE": [11.4, 11.6, 11.8], "range": [1.4, 1.1, 1.0], "range_without_RPBE": [0.1, 0.1, 0.1]}}, "backward": {"rev-vdW-DF2_zero_point_change_to_the_top_eV": -0.01, "rev-vdW-DF2_prefactor_over_the_top_at_300_°C_per_s": "1.2e+13", "log10_rate_constant_per_s": {"rev-vdW-DF2": [-6.1, -2.8, -0.4], "r²SCAN+rVV10": [-7.5, -3.9, -1.4], "optB88-vdW": [-5.7, -2.4, -0.1], "RPBE": [-3.5, -0.6, 1.4], "range": [4.0, 3.3, 2.8], "range_without_RPBE": [1.8, 1.5, 1.3]}}, "from_the_gas": {"about": "Of an ideal gas that is trapped at every collision, and then either leaves or takes this step, on 15 sites a nm².", "collisions_per_site_and_s_at_10_Pa": [4500.0, 4100.0, 3800.0], "log10_chance_per_collision": {"rev-vdW-DF2": [0.0, 0.0, 0.0], "r²SCAN+rVV10": [0.0, 0.0, 0.0], "optB88-vdW": [0.0, 0.0, 0.0], "RPBE": [0.0, 0.0, 0.0], "range": [0.0, 0.0, 0.0], "range_without_RPBE": [0.0, 0.0, 0.0]}}}, "in_rev-vdW-DF2": {"apart": {"SiF2I2*": "F to 1 Ti; Si to 1 Si and 1 Ti; I to 1 Si and 2 Ti; I to 1 Ti", "F*": "F to 3 Ti", "SiFI2*": "F to 1 Ti; Si to 3 Ti; I to 1 Ti (×2)"}, "along_the_path": {"before": {"eV_against_the_top_on_the_structures_mesh": -0.23, "parting_Si2–F3_Å": 1.75, "bonded": "Si to 3 Ti; F to 1 Ti; I to 1 Ti (×2)"}, "top": {"eV_against_the_top_on_the_structures_mesh": 0.0, "parting_Si2–F3_Å": 2.38, "bonded": "Si to 3 Ti; F to 1 Ti; I to 1 Ti (×2)"}, "after": {"eV_against_the_top_on_the_structures_mesh": -0.07, "parting_Si2–F3_Å": 2.8, "bonded": "Si to 3 Ti; F to 1 Ti; I to 1 Ti (×2)"}}, "at_the_top": {"bonds_to_the_slab_Å": {"Si2–Ti(s)": [2.64, 2.81, 2.95], "F3–Ti(s)": [1.84], "I4–Ti(s)": [2.88], "I5–Ti(s)": [2.9]}, "own_bonds_Å": {"F1–Si2": 1.61, "Si2–I4": 2.62, "Si2–I5": 2.67}, "bader_charge_e": -1.26, "bader_charges_e": {"F1": -0.85, "Si2": 1.09, "F3": -0.68, "I4": -0.42, "I5": -0.39}, "work_function_eV": {"clean": 4.54, "with_it": 4.92}, "d_band_centre_of_the_bonded_atoms_when_clean_eV": 0.95, "moment_of_the_cell_μB": {"clean": 2.07, "with_it": 2.71}, "largest_move_of_a_slab_atom_Å": 0.25, "wavenumbers_cm-1": "70i 33 42 48 63 83 95 121 165 177 201 277 290 529 819", "structure_Å": "F1 0.00 0.00 3.45; Si2 0.81 -0.07 2.05; F3 -0.93 1.55 1.83; I4 2.87 1.36 2.82; I5 1.53 -2.56 2.68; Ti(s) 0.94 -1.70 -0.02; Ti(s) -0.72 1.16 0.04; Ti(s) 2.53 1.11 -0.03"}}, "doubts": ["Some of these results are doubtful; see the notes after them."], "notes_on_the_results": {"doubts": ["SiF2I2* has no spin in r²SCAN+rVV10, which would make the slab a stronger magnet. Its energy includes rev-vdW-DF2's change with spin less the clean slab's, of -0.01 eV.", "SiF2I2* had the program's warning on its electronic state: unconfirmed state.", "F* has no spin in r²SCAN+rVV10, which would make the slab a stronger magnet. Its energy includes rev-vdW-DF2's change with spin less the clean slab's, of -0.04 eV.", "F* had the program's warning on its electronic state: changed order, unconfirmed state.", "SiFI2* has no spin in r²SCAN+rVV10, which would make the slab a stronger magnet. Its energy includes rev-vdW-DF2's change with spin less the clean slab's, of -0.01 eV.", "SiFI2* had the program's warning on its electronic state: unconfirmed state.", "The top has no spin in r²SCAN+rVV10, which would make the slab a stronger magnet. Its energy includes rev-vdW-DF2's change with spin less the clean slab's, of -0.02 eV.", "The top had the program's warning on its electronic state: unconfirmed state.", "On PET-MAD the molecule broke as it landed in 97 of 112 tries, so it probably also has a faster way to split than this one."]}, "run_times": ["a search for a fragment's poses with the learned potential PET-MAD (95 atoms): 2,099 s on 16 vCPUs (Intel Xeon).", "a search for a step's saddles with the learned potential PET-MAD (95 atoms): 2,130 s on 16 vCPUs (Intel Xeon).", "rev-vdW-DF2 search for a saddle and its ends in our DFT code, with the learned potential PET-MAD choosing the steps, 2 runs (95 atoms): 1,340 to 1,677 s each on 16 vCPUs (AMD EPYC).", "rev-vdW-DF2 relaxation of a slab in our DFT code (90 atoms): 360 s on 16 vCPUs (AMD EPYC).", "rev-vdW-DF2 single point on a slab in our DFT code, with a search for lower electronic states, 5 runs (90 to 95 atoms): 38 to 9,352 s each on 16 vCPUs (AMD EPYC, Intel Xeon).", "r²SCAN+rVV10 single point on a slab in our DFT code, with a search for lower electronic states, 2 runs (90 to 95 atoms): 240 to 334 s each on 16 vCPUs (AMD EPYC, Intel Xeon).", "optB88-vdW single point on a slab in our DFT code, with a search for lower electronic states, 2 runs (90 to 95 atoms): 889 to 1,188 s each on 16 vCPUs (AMD EPYC).", "RPBE single point on a slab in our DFT code, with a search for lower electronic states, 2 runs (90 to 95 atoms): 1,175 to 1,494 s each on 16 vCPUs (AMD EPYC, Intel Xeon).", "searches for saddles and their ends with a learned potential, and not DFT (95 atoms): 26 s on one shared H100.", "rev-vdW-DF2 force constants of an adsorbate by finite differences in our DFT code (95 atoms): 1,901 s on 16 vCPUs (Intel Xeon)."]}